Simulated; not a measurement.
{"formula": "Mg2V2O7", "space_group": "P-1", "property": "point defect", "of": {"defect": "interstitial V"}, "method": {"name": "r²SCAN supercell at one k-point, searched from several starting structures in PBEsol, corrected for its size, and set against HSE06's band edges, with the energies of the states that are stable or nearly so from a larger supercell of 176 atoms", "program": "VASP 6.6.1, with our DFT code for the band edges and the permittivity, and pydefect 0.10.1 for the correction", "known_error": "This sort of defect wasn't checked systematically, but donors' levels deeper than 0.1 eV were 0.4 eV from measured ones on average, and anion vacancies' 0.6 eV; formation energies were 0.5 eV off for Schottky and Frenkel pairs, nearly all in halides, and a like calculation of neutral oxygen vacancies was 0.8 eV off; those tests had no larger supercell."}, "notes": ["Charges from +5 to −1 were calculated, in a supercell of 88 atoms whose images lie 10.5 Å apart. There, at one mean-value k-point, away from Γ, VASP relaxed 104 defect structures with PBEsol, and then, with r²SCAN, the best at each charge that the defect held. A relaxation stops, often at its first step in the second functional, once it is predicted to gain under 4 meV more in the first or 8 meV in the second, and that gain is counted. One that runs out of steps may have up to 50 meV left. The size correction (after Kumagai and Oba) uses a static permittivity of 7.6 to 18.7 by axis.", "The remaining notes are on the crystal's structure and ground state.", "A real form can lie above another if it is made at high pressure or temperature. DFT can also misrank two forms, as r²SCAN puts rutile above anatase, and hcp Co above bcc.", "In our tests on thirteen oxides of pentavalent V, the gap in r²SCAN was from 13% narrower than the measured one to 30% wider, and more often wider."], "caution": "Some of these results are doubtful; see the notes after them.", "values": {"host_band_gap_eV": 4.32, "stable_charges": [5, 4, 3, 2, 0], "further_charges_may_be_stable": true, "transition_levels": [{"charges": "+5/+4", "above_valence_band_eV": 1.1, "below_conduction_band_eV": 3.22}, {"charges": "+4/+3", "above_valence_band_eV": 1.65, "below_conduction_band_eV": 2.67}, {"charges": "+3/+2", "above_valence_band_eV": 2.12, "below_conduction_band_eV": 2.19}, {"charges": "+2/0", "above_valence_band_eV": 3.14, "below_conduction_band_eV": 1.18}], "formation_energy_with_fermi_level_at_valence_band_top_eV": {"+5": -8.33, "+4": -7.23, "+3": -5.58, "+2": -3.46, "+1": -0.31, "0": 2.82}, "formation_energy_with_fermi_level_in_mid_gap_eV": 0.86, "growth_for_these_energies": {"favours_the_defect": "most", "chemical_potentials_from_elements_at_0_K_eV": {"V": -3.98}, "in_equilibrium_with": ["solid Mg₃V₂O₈ from the Materials Project", "solid V₉O₁₇"]}, "opposite_growth": {"chemical_potentials_from_elements_at_0_K_eV": {"V": -6.11}, "in_equilibrium_with": ["O₂ gas at 1000 K and 1 bar", "solid Mg₃V₂O₈ from the Materials Project"], "adds_to_formation_energy_eV": 2.13}, "unpaired_electrons": {"+5": 0, "+4": 1, "+3": 2, "+2": 3, "0": null}, "capture_of_a_carrier": {"charge_before": 3, "captures": "electron", "zero_phonon_line_eV": 2.19, "relaxation_energy_eV": 0.63, "mean_phonon_energy_meV": 67, "huang_rhys_factor": 9.3, "classical_barrier_to_nonradiative_capture_eV": 0.97, "emission_peak_if_radiative_eV": 1.57, "emission_width_at_300_K_eV": 0.52}}, "structure": {"cell": {"a": 4.93, "b": 5.407, "c": 10.593, "alpha": 101.01, "beta": 102.38, "gamma": 98.56}, "sites": [["Mg", "2i", 0.012, 0.2896, 0.084], ["Mg", "2i", 0.0738, 0.2869, 0.5832], ["V", "2i", 0.3575, 0.2905, 0.8634], ["V", "2i", 0.4621, 0.1524, 0.3598], ["O", "2i", 0.1325, 0.4599, 0.7863], ["O", "2i", 0.1925, 0.0784, 0.933], ["O", "2i", 0.2095, 0.0543, 0.4379], ["O", "2i", 0.2642, 0.6147, 0.5402], ["O", "2i", 0.2929, 0.5813, 0.0449], ["O", "2i", 0.317, 0.2636, 0.2345], ["O", "2i", 0.3981, 0.1193, 0.7096]], "relaxed_in": "r²SCAN", "starting_structure": "a measured one from the Crystallography Open Database"}, "ground_state": {"method": "r²SCAN", "program": "our DFT code", "energy_above_hull_meV_per_atom": 9, "magnetic_order": "none"}, "notes_on_the_results": {"notes": ["Aligned by the mean electrostatic potential, HSE06's valence-band top lies 0.70 eV below r²SCAN's, and its conduction-band bottom 0.55 eV above r²SCAN's, whose gap is 3.07 eV with the supercell's settings. Unless it is said below, a deep level stays put while those edges move, so its depth changes by that edge's shift.", "With r²SCAN, VASP also relaxed the states that are stable or nearly so in a larger supercell, of 176 atoms whose images lie 13.2 Å apart, and corrected them likewise. That changed their energies by +0.24 eV at +5, +0.07 eV at +4, +0.01 eV at +3, −0.05 eV at +2, −0.02 eV at +1, −0.07 eV at 0 and +0.51 eV at −1. The results include those changes, while the structures, the relaxation that follows a capture and any other state's energy are the first cell's. Counting from the valence-band top, the first cell alone gave (+5/+4) at 1.27 eV; (+4/+3) at 1.70 eV; (+3/+2) at 2.18 eV; (+2/+1) at 3.13 eV; (+1/0) at 3.17 eV. A still larger cell might move (+5/+4) by up to as much again, either way.", "The level (+2/0) takes more than one electron at once, but there the charge +1 lies 0.01 eV higher, so near that a negative U isn't shown. It isn't clear whether one of its orbitals shifts with a band edge from r²SCAN to HSE06, which leaves its acceptor level (between 3.78 and 4.32 eV above the valence-band top) unsettled.", "At a charge of +3, with two unpaired electrons and 80% of the atoms' spin on one V, it has 6 O at 1.97 to 2.09 Å. At a charge of +2, with three unpaired electrons and 81% of the atoms' spin on two V, it has 6 O at 1.96 to 2.06 Å. At a charge of +4, with one unpaired electron and 67% of the atoms' spin on one V, it has 5 O at 1.66 to 2.03 Å, and one V atom has moved 1.2 Å away from it. At a charge of +5, it has 4 O at 1.66 to 1.80 Å, and one V atom has moved 1.2 Å away from it. At a charge of 0, with five unpaired electrons and 89% of the atoms' spin on four V, it has 6 O at 1.94 to 2.19 Å.", "From its element at 0 K, whatever else that would form, it costs 3.98 eV less.", "At a charge of +3 the defect can capture an electron from the conduction-band bottom, which frees 2.19 eV. The atoms then move, by 1.6 amu^½ Å in mass-weighted distance, and give 0.63 eV to phonons, so the emission peaks at 1.57 eV. Of that relaxation, 0.26 eV is the correction for the cell's size, mostly for the ions' polarisation beyond it. The motion and its forces are only those within the cell. By the forces that set off that motion, the phonons' mean energy is 67 meV, and so the Huang–Rhys factor is 9.3. That makes the band 0.48 eV wide at half its height in the cold, and 0.52 eV at 300 K. The two states' parabolas cross 0.97 eV up, which is the classical barrier to capture without light. Any error in HSE06's gap passes into these energies. Stiff modes rule the phonons' mean energy, so the Huang–Rhys factor is a lower bound. This isn't the light of a transition within V's own d or f shells, which wasn't calculated. The electron is taken from its band's edge, though by this method it first traps itself in this crystal, by 0.83 eV, which would lower the zero-phonon line by as much. In our tests in GaN, this method's emission peaks were 0.15 to 0.9 eV too low.", "Where V has a partly filled d or f shell, its levels are less sure, since r²SCAN misplaces such a shell. The spin isn't settled, since in the first supercell, with three unpaired electrons the charge of 0 lies only about 0.01 eV higher than with five. At a charge of +5 the correction for the cell's size is 3.9 eV. It takes the charge as a point, and hasn't been tested here at so high a charge, so what rests on that state is less sure than usual.", "These numbers aren't settled, and are only for information. With the Fermi level at the valence-band top, the formation energy came out at 7.69 eV at a charge of −1.", "O₂ is taken as no richer than at 1000 K and 1 bar, and all else is at 0 K. With the Fermi level less than 1.86 eV above the valence-band top its energy is below zero, so it would form until it had pushed the Fermi level back.", "The size correction reaches 3.9 eV in the first supercell, so the energy at a charge of +5, +4 and +3 is less sure. Only its likeliest places were calculated, so a lower one may have been missed. At a charge of −1 the larger supercell changed the energy by far more than is usual, so the two cells may have relaxed to different structures, and the energies and levels there are less sure. Only the nearest neighbours are listed, so longer bonds may be left out. In such a compound of V, HSE06's gap may be too wide as well as too narrow, and the levels' depths err with it. The edges' error also passes into the formation energies of charged states, and of those with a shallow or localised carrier.", "The remaining notes are on the crystal's structure and ground state.", "The crystal lies 9 meV per atom above another structure of this formula, a measured one (COD 9009746) in space group P2_1/c."]}, "run_times": {"this_property": ["Our DFT code, r²SCAN single point (22 atoms, 40 k-points): 23 s on 4 vCPUs (Intel Xeon).", "Our DFT code, HSE06 single point with band energies (22 atoms, 24 k-points, bands at 5 k-points): 97 s on 16 vCPUs (AMD EPYC).", "Our DFT code, r²SCAN single point with band energies (22 atoms, 84 k-points, bands at 4 k-points): 7 s on 16 vCPUs (AMD EPYC).", "Our DFT code, r²SCAN DFPT Γ-point phonons, permittivity and Born charges with their ground state (22 atoms, 40 k-points, further k-points of its own for the field's response): 5 s on one H100 GPU.", "pydefect, finite-size charge corrections, 116 runs: 2 to 4 s each on 4 vCPUs, summing to 4.7 min.", "Its runs, timed or not, include those on the perfect crystal, and any on an element, but not those behind its hull of competing phases."]}}